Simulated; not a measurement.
{"formula": "CaAlSiN3", "space_group": "Cc", "property": "relaxed structure and ground state", "method": {"name": "LAK", "program": "VASP 6.6.1", "in_general": "The crystal is relaxed with density functional theory in VASP, a plane-wave PAW code, using LAK, a meta-GGA functional, with spin. DFT starts from a learned potential's guess (PET-MAD or PET-OMat) where that lies near the starting structure, and from the starting structure too where the guess goes far. A few collinear magnetic orders are tried wherever a moment survives, and the relaxation keeps the starting symmetry unless such an order lowers it. All this is at 0 K, for perfectly ordered crystals, without zero-point energy, spin–orbit coupling, a Hubbard U or long-range dispersion forces. VASP gives the energies, forces and stresses, and our own optimiser moves the atoms and the cell, with the stress corrected for the finite cutoff.", "caveats": ["Al and Si are usually mixed on one site. Here they are ordered, in Cc."]}, "values": {"volume_Å3_per_atom": 11.76, "density_g_per_cm3": 3.23, "formation_energy_eV_per_atom": -1.447, "band_gap_eV": 4.02, "least_direct_gap_eV": 4.04, "magnetic_order": "none"}, "structure": {"cell": {"a": 9.866, "b": 5.661, "c": 5.053, "beta": 90.1}, "sites": [["Ca", "4a", 0, 0.1867, 0], ["Al", "4a", 0.1764, 0.341, 0.4665], ["Si", "4a", 0.3279, 0.1568, 0.9719], ["N", "4a", -0.0053, 0.2534, 0.507], ["N", "4a", 0.2164, 0.3598, 0.1035], ["N", "4a", 0.2922, 0.1158, 0.6301]], "relaxed_in": "LAK", "starting_structure": "a guess, made by putting its elements into the structure of NaSi2N3 from the Materials Project", "before_relaxation": {"space_group": "Cc", "cell": {"a": 9.791, "b": 5.683, "c": 5.047, "beta": 90}, "sites": [["Ca", "4a", 0, 0.1641, 0], ["Al", "4a", 0.1707, 0.3461, 0.4715], ["Si", "4a", 0.3293, 0.1539, 0.9715], ["N", "4a", 0, 0.2733, 0.5141], ["N", "4a", 0.2191, 0.3747, 0.124], ["N", "4a", 0.2809, 0.1253, 0.624]]}}, "notes_on_the_results": {"notes": ["Relaxed CaAlSiN₃: space group Cc, 12 atoms in the primitive cell, 11.76 Å³ per atom, 3.23 g/cm³", "Neighbours: Ca has 6 N (5 at 2.41 to 2.59 and 1 at 3.17 Å), 1 Al at 3.06 Å and 4 Si at 3.06 to 3.28 Å [4 more N at 3.40 to 3.46 Å]. Al has 4 N (2 at 1.87, 1 at 1.88 and 1 at 1.90 Å) [AlN₄ tetrahedron, angles 105 to 114°]. Si has 4 N at 1.72 to 1.78 Å [SiN₄ tetrahedron, angles 106 to 113°]. N1 has 1 Si at 1.73 Å, 1 Al at 1.87 Å (Si–N–Al 145°) and 4 Ca (3 at 2.49 to 2.59 and 1 at 3.17 Å). N2 has 1 Si at 1.72 Å, 2 Al at 1.87 and 1.88 Å and 1 Ca at 2.41 Å. N3 has 2 Si at 1.77 and 1.78 Å, 1 Al at 1.90 Å and 1 Ca at 2.43 Å. The shortest Si–Si distance is 3.09 Å, Al–Si 3.09 Å, Al–Al 3.10 Å and Ca–Ca 3.29 Å.", "Formation energy: −1.447 eV per atom, from fcc Ca (space group Fm-3m), fcc Al (space group Fm-3m), Si (space group Fd-3m) and N₂ molecules.", "Magnetism: no moments survive from a start with parallel spins.", "Band gap (LAK): 4.02 eV, indirect, from a point near k = (0, 0, 0.17) to Γ. At their nearest, the two edges' k-points lie 0.21 Å⁻¹ apart. The least direct gap is 4.04 eV, at Γ. Here k is in the reciprocal axes of the conventional cell."]}, "run_times": {"this_calculation": ["The learned potential PET-MAD, first guess at the structure, which DFT may not use (12 atoms): 11 s on 4 vCPUs (AMD EPYC).", "VASP, LAK single point, 2 runs (12 atoms): 2.5 min (36 k-points, spin-polarised, light settings) and 3.2 min (144 k-points) on 4 vCPUs (AMD EPYC).", "The learned potential PET-OMat, finite-difference Hessian to precondition DFT's relaxation (12 atoms): 15 s on 4 vCPUs (AMD EPYC).", "VASP, LAK relaxation (12 atoms, 36 k-points, 4 steps): 4.9 min on 4 vCPUs (AMD EPYC).", "VASP, LAK single point with band energies (12 atoms, 72 k-points, bands at 136 k-points): 9.2 min on 4 vCPUs (AMD EPYC).", "Together these used 81 vCPU-minutes."]}}